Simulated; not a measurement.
{"material": "Mo₀.₂₅W₀.₇₅Se₂ on PtSe₂", "family": "stacked monolayers of transition-metal dichalcogenides", "design": {"first": "PtSe2", "second": "Mo0.25W0.75Se2"}, "what": "The band offsets of one monolayer on another. The barrier for an electron is the second sheet's conduction edge less the first's, and for a hole the first's valence edge less the second's. Where a sheet's two faces are of different elements, the one named last faces the other sheet. A polar sheet's free structure may be given either way up. No sheet's stability was tested. Structures are Cartesian, in Å.", "method": "Each free sheet is relaxed in r²SCAN+rVV10 within its structure type, after a rough relaxation in PBEsol. Its band edges against the vacuum are HSE06's, with r²SCAN's shift by spin–orbit coupling. A slightly strained common cell, relaxed in r²SCAN+rVV10, adds the dipole that joining makes. It stands for a twisted or incommensurate stack, on which the spacing and binding depend. The sheets' mixing of states and screening of each other are left out, as are excitons, and an alloy is one ordered cell. All is in VASP, without spin polarisation.", "check_against_measurements": {"summary": "Five measured barriers for electrons, all between dichalcogenides of Mo, W or Pt, were missed by 0.07 eV on average, and the difference between two that share a sheet by 0.13 eV, against 0.29 for predicting no change. Three are differences of excitons' energies that neglect their binding, so are probably too small (Baranowski 2017, Catanzaro 2023, Zhao 2024), one is converted from a valence offset (Li 2021, with Goryca 2019's gaps), and the only one from tunnelling spectra was missed by 0.26 eV (Zhang 2025). No polar sheet, no sheet of Zr, Hf or Pd, and no gap or binding energy was checked.", "properties": {"barrier for electrons": {"bar": "missed, with only five measured junctions and four independent changes, where it asks for six of each (their error in a change was 0.13 eV, against 0.29 for predicting none)", "least_change_taken_as_resolved": "0.3 eV"}}, "failed": {"barrier for holes": "an error in a change of 1.12 eV, against a bar of 0.35 and 1.07 for predicting no change, mostly through three doubtful measurements among nine"}}, "first": {"name": "PtSe2", "formula": "PtSe2", "structure_type": "octahedra, like CdI₂", "edges_against_the_facing_vacuum_eV": {"r2SCAN": {"valence": -5.928, "conduction": -4.34}, "HSE06": {"valence": -6.099, "conduction": -4.167}, "HSE06_with_spin_orbit_shift": {"valence": -5.895, "conduction": -4.154}}, "edges_in_this_cell's_zone": ["Γ", "0.49 Å⁻¹ from Γ"], "gap_eV": 1.741, "least_direct_gap_eV": 2.075, "vacuum_rise_from_far_to_facing_side_eV": 0.0, "before_relaxing": {"symbols": ["Se", "Pt", "Se"], "cell": [[3.6608, 0.0, 0.0], [-1.8304, 3.170346, 0.0], [0.0, 0.0, 16.888908]], "positions": [[-0.0, 2.113564, 7.0], [0.0, 0.0, 8.444454], [1.8304, 1.056782, 9.888908]]}, "relaxed": {"symbols": ["Se", "Pt", "Se"], "cell": [[3.688999, 0.0, 0.0], [-1.844499, 3.194767, 0.0], [0.0, 0.0, 16.65252]], "positions": [[-0.0, 2.129845, 7.0], [-0.0, 0.0, 8.32626], [1.844499, 1.064922, 9.65252]]}}, "second": {"name": "Mo0.25W0.75Se2", "formula": "MoW3Se8", "structure_type": "trigonal prisms, with the metals ordered in a 2×2 cell", "edges_against_the_facing_vacuum_eV": {"r2SCAN": {"valence": -5.37, "conduction": -3.743}, "HSE06": {"valence": -5.562, "conduction": -3.591}, "HSE06_with_spin_orbit_shift": {"valence": -5.36, "conduction": -3.618}}, "edges_in_this_cell's_zone": ["K", "K"], "gap_eV": 1.741, "least_direct_gap_eV": 1.741, "vacuum_rise_from_far_to_facing_side_eV": -0.0, "before_relaxing": {"symbols": ["Se", "Mo", "Se", "Se", "W", "Se", "Se", "W", "Se", "Se", "W", "Se"], "cell": [[6.7072, 0.0, 0.0], [-3.3536, 5.808606, 0.0], [0.0, 0.0, 17.349461]], "positions": [[-0.0, 1.936202, 7.0], [0.0, 0.0, 8.674731], [-0.0, 1.936202, 10.349461], [-1.6768, 4.840505, 7.0], [-1.6768, 2.904303, 8.674731], [-1.6768, 4.840505, 10.349461], [3.3536, 1.936202, 7.0], [3.3536, 0.0, 8.674731], [3.3536, 1.936202, 10.349461], [1.6768, 4.840505, 7.0], [1.6768, 2.904303, 8.674731], [1.6768, 4.840505, 10.349461]]}, "relaxed": {"symbols": ["Se", "Mo", "Se", "Se", "W", "Se", "Se", "W", "Se", "Se", "W", "Se"], "cell": [[6.612208, 0.0, 0.0], [-3.306104, 5.72634, 0.0], [0.0, 0.0, 17.330514]], "positions": [[-0.0, 1.909514, 7.0], [-0.0, 0.0, 8.665257], [-0.0, 1.909514, 10.330514], [-1.652416, 4.771583, 7.0], [-1.647469, 2.866394, 8.665257], [-1.652416, 4.771583, 10.330514], [3.306104, 1.90878, 7.003111], [-0.0, 5.719893, 8.665257], [3.306104, 1.90878, 10.327403], [1.652416, 4.771583, 7.0], [1.647469, 2.866394, 8.665257], [1.652416, 4.771583, 10.330514]]}}, "alignment": "type II, with electrons in PtSe₂ and holes in Mo₀.₂₅W₀.₇₅Se₂, 1.27 eV apart", "barriers_from_first_into_second_eV": {"electron": 0.472, "hole": -0.472}, "stack": {"principal_strains": [[-0.0029, -0.0029], [0.0029, 0.0029]], "spacing_A": 3.495, "rigid_binding_meV_per_A2": 15.9, "rise_of_second_sheet_by_the_dipole_eV": -0.064, "before_relaxing": {"symbols": ["Se", "Pt", "Se", "Se", "Pt", "Se", "Se", "Pt", "Se", "Se", "Pt", "Se", "Se", "Pt", "Se", "Se", "Pt", "Se", "Se", "Pt", "Se", "Se", "Pt", "Se", "Se", "Pt", "Se", "Se", "Pt", "Se", "Se", "Pt", "Se", "Se", "Pt", "Se", "Se", "Pt", "Se", "Se", "Mo", "Se", "Se", "W", "Se", "Se", "W", "Se", "Se", "W", "Se", "Se", "Mo", "Se", "Se", "W", "Se", "Se", "W", "Se", "Se", "W", "Se", "Se", "Mo", "Se", "Se", "W", "Se", "Se", "W", "Se", "Se", "W", "Se", "Se", "Mo", "Se", "Se", "W", "Se", "Se", "W", "Se", "Se", "W", "Se"], "cell": [[13.2627, 0.0, 0.0], [-6.63135, 11.485836, 0.0], [0.0, 0.0, 23.259034]], "positions": [[-1.530311, 9.129767, 7.0], [-3.060623, 10.60231, 8.32626], [-3.570727, 8.540751, 9.65252], [2.040416, 8.246241, 7.0], [0.510104, 9.718784, 8.32626], [0.0, 7.657225, 9.65252], [5.611143, 7.362716, 7.0], [4.080831, 8.835259, 8.32626], [3.570727, 6.773699, 9.65252], [9.18187, 6.47919, 7.0], [7.651558, 7.951733, 8.32626], [7.141454, 5.890173, 9.65252], [-0.510103, 5.595664, 7.0], [-2.040416, 7.068207, 8.32626], [-2.550519, 5.006647, 9.65252], [3.060623, 4.712138, 7.0], [1.530311, 6.184681, 8.32626], [1.020208, 4.123121, 9.65252], [6.63135, 3.828612, 7.0], [5.101038, 5.301155, 8.32626], [4.590935, 3.239596, 9.65252], [10.202077, 2.945086, 7.0], [8.671765, 4.417629, 8.32626], [8.161662, 2.35607, 9.65252], [0.510104, 2.06156, 7.0], [-1.020208, 3.534103, 8.32626], [11.732389, 1.472544, 9.65252], [4.080831, 1.178034, 7.0], [2.550519, 2.650578, 8.32626], [2.040416, 0.589018, 9.65252], [7.651558, 0.294509, 7.0], [6.121246, 1.767052, 8.32626], [-1.020208, 11.191328, 9.65252], [4.590935, 10.896819, 7.0], [9.691973, 0.883526, 8.32626], [2.550519, 10.307802, 9.65252], [-5.101038, 10.013293, 7.0], [0.0, 0.0, 8.32626], [6.121246, 9.424277, 9.65252], [-1.3472, 4.955397, 16.259034], [-3.005675, 5.912918, 14.593777], [-1.3472, 4.955397, 12.92852], [1.9672, 4.955397, 16.259034], [0.31, 5.906452, 14.593777], [1.9672, 4.955397, 12.92852], [10.257025, 2.084306, 16.255923], [1.962238, 3.044692, 14.593777], [10.257025, 2.084306, 12.931631], [0.31, 2.085042, 16.259034], [-1.342238, 3.044691, 14.593777], [0.31, 2.085042, 12.92852], [5.28415, 4.955397, 16.259034], [3.625675, 5.912918, 14.593777], [5.28415, 4.955397, 12.92852], [8.59855, 4.955397, 16.259034], [6.941351, 5.906452, 14.593777], [8.59855, 4.955397, 12.92852], [3.625675, 2.084306, 16.255923], [8.593588, 3.044692, 14.593777], [3.625675, 2.084306, 12.931631], [6.94135, 2.085042, 16.259034], [5.289112, 3.044691, 14.593777], [6.94135, 2.085042, 12.92852], [-4.662875, 10.698315, 16.259034], [0.31, 0.17, 14.593777], [-4.662875, 10.698315, 12.92852], [-1.348475, 10.698315, 16.259034], [-3.005675, 11.649371, 14.593777], [-1.348475, 10.698315, 12.92852], [6.94135, 7.827224, 16.255923], [-1.353437, 8.78761, 14.593777], [6.94135, 7.827224, 12.931631], [-3.005675, 7.827961, 16.259034], [-4.657913, 8.78761, 14.593777], [-3.005675, 7.827961, 12.92852], [1.968475, 10.698315, 16.259034], [6.94135, 0.17, 14.593777], [1.968475, 10.698315, 12.92852], [5.282875, 10.698315, 16.259034], [3.625675, 11.649371, 14.593777], [5.282875, 10.698315, 12.92852], [0.31, 7.827224, 16.255923], [5.277913, 8.78761, 14.593777], [0.31, 7.827224, 12.931631], [3.625675, 7.827961, 16.259034], [1.973437, 8.78761, 14.593777], [3.625675, 7.827961, 12.92852]]}, "relaxed": {"symbols": ["Se", "Pt", "Se", "Se", "Pt", "Se", "Se", "Pt", "Se", "Se", "Pt", "Se", "Se", "Pt", "Se", "Se", "Pt", "Se", "Se", "Pt", "Se", "Se", "Pt", "Se", "Se", "Pt", "Se", "Se", "Pt", "Se", "Se", "Pt", "Se", "Se", "Pt", "Se", "Se", "Pt", "Se", "Se", "Mo", "Se", "Se", "W", "Se", "Se", "W", "Se", "Se", "W", "Se", "Se", "Mo", "Se", "Se", "W", "Se", "Se", "W", "Se", "Se", "W", "Se", "Se", "Mo", "Se", "Se", "W", "Se", "Se", "W", "Se", "Se", "W", "Se", "Se", "Mo", "Se", "Se", "W", "Se", "Se", "W", "Se", "Se", "W", "Se"], "cell": [[13.2627, 0.0, 0.0], [-6.63135, 11.485836, 0.0], [0.0, 0.0, 23.483487]], "positions": [[-1.530359, 9.130157, 7.001341], [-3.061463, 10.602783, 8.333044], [-3.573491, 8.543681, 9.662148], [2.040857, 8.245713, 7.001221], [0.510503, 9.71923, 8.330794], [-0.002842, 7.655887, 9.657605], [5.611266, 7.36293, 7.0], [4.081167, 8.835091, 8.333019], [3.57118, 6.769481, 9.663481], [9.181071, 6.47893, 7.000911], [7.65119, 7.951385, 8.333332], [7.140747, 5.8901, 9.667347], [-0.510958, 5.595631, 7.001319], [-2.041086, 7.068143, 8.331565], [-2.554869, 5.006981, 9.664398], [3.060984, 4.71242, 7.001214], [1.530857, 6.183447, 8.332011], [1.017802, 4.121788, 9.664768], [6.631345, 3.829144, 7.000623], [5.101279, 5.301102, 8.332429], [4.592545, 3.241476, 9.666367], [10.202209, 2.945088, 7.00069], [8.67222, 4.417926, 8.332584], [8.163737, 2.357289, 9.665298], [0.509935, 2.061556, 7.001922], [-1.020145, 3.534028, 8.334563], [11.732512, 1.471705, 9.66667], [4.080723, 1.178318, 7.00076], [2.550743, 2.650715, 8.334428], [2.041263, 0.592295, 9.665945], [7.651675, 0.294966, 7.001522], [6.121107, 1.767503, 8.331947], [-1.017562, 11.195405, 9.659399], [4.591544, 10.896426, 7.001696], [9.69182, 0.884438, 8.333628], [2.554151, 10.305181, 9.660339], [-5.101008, 10.013424, 7.001578], [-0.000331, 0.000152, 8.335216], [6.122502, 9.422153, 9.666285], [-1.346639, 4.954475, 16.482642], [-3.004767, 5.911434, 14.820756], [-1.343967, 4.955007, 13.157855], [1.96742, 4.955436, 16.482579], [0.311266, 5.90553, 14.821635], [1.97013, 4.958293, 13.157406], [10.256689, 2.083996, 16.478691], [1.96184, 3.046099, 14.818915], [10.254507, 2.084901, 13.159005], [0.309952, 2.085384, 16.482094], [-1.342084, 3.043896, 14.819081], [0.310514, 2.085672, 13.15445], [5.284584, 4.954774, 16.482091], [3.626449, 5.913977, 14.820219], [5.284885, 4.95574, 13.15316], [8.598657, 4.95532, 16.482168], [6.941828, 5.905695, 14.818745], [8.598776, 4.954429, 13.153773], [3.625129, 2.084024, 16.478769], [8.592607, 3.04541, 14.819131], [3.624759, 2.083179, 13.159508], [6.941094, 2.085559, 16.482476], [5.287923, 3.04466, 14.819386], [6.937649, 2.085149, 13.157189], [-4.662607, 10.697583, 16.482435], [0.310139, 0.170026, 14.818913], [-4.66224, 10.694248, 13.15641], [-1.348604, 10.698419, 16.483487], [3.624731, 0.162542, 14.82082], [-1.350107, 10.695439, 13.164234], [6.941109, 7.826907, 16.478584], [-1.353772, 8.787777, 14.823722], [6.941977, 7.826088, 13.157956], [-3.005819, 7.828088, 16.482976], [-4.657624, 8.78641, 14.819962], [-3.003255, 7.824587, 13.1608], [1.968919, 10.697863, 16.4833], [6.940064, 0.170275, 14.822856], [1.965187, 10.699869, 13.163372], [5.283079, 10.698564, 16.482364], [10.257008, 0.163628, 14.820158], [5.281589, 10.699402, 13.155675], [0.309805, 7.826796, 16.48017], [5.278432, 8.789756, 14.819803], [0.311853, 7.828476, 13.170099], [3.625833, 7.828498, 16.482778], [1.974019, 8.788432, 14.823149], [3.626221, 7.83196, 13.159225]]}}, "run_times": ["r²SCAN+rVV10 relaxation of a free sheet in VASP, on 9×9 k-points (3 atoms): 258 s on 16 vCPUs (Intel Xeon).", "r²SCAN and HSE06 bands of a free sheet in VASP, on 12×12 k-points (3 atoms): 101 s on 16 vCPUs (AMD EPYC).", "r²SCAN bands of a free sheet with spin–orbit coupling in VASP, on 24×24 k-points (3 atoms): 111 s on 16 vCPUs (AMD EPYC).", "r²SCAN+rVV10 relaxation of a free sheet in VASP, on 5×5 k-points (12 atoms): 1,247 s on 16 vCPUs (Intel Xeon).", "r²SCAN and HSE06 bands of a free sheet in VASP, on 6×6 k-points (12 atoms): 261 s on 60 vCPUs (Intel Xeon).", "r²SCAN bands of a free sheet with spin–orbit coupling in VASP, on 6×6 k-points (12 atoms): 199 s on 60 vCPUs (Intel Xeon).", "r²SCAN+rVV10 search for the stack's spacing in VASP, on 2×2 k-points (87 atoms): 1,459 s on 60 vCPUs (AMD EPYC).", "r²SCAN+rVV10 relaxation of the stack in VASP, on 2×2 k-points (87 atoms): 1,394 s on 60 vCPUs (AMD EPYC).", "r²SCAN+rVV10 energy and dipole of the stack in VASP, on 2×2 k-points (87 atoms): 983 s on 60 vCPUs (AMD EPYC).", "r²SCAN+rVV10 energy and dipole of the stack's lower sheet in VASP, on 2×2 k-points (39 atoms): 353 s on 60 vCPUs (AMD EPYC).", "r²SCAN+rVV10 energy and dipole of the stack's upper sheet in VASP, on 2×2 k-points (48 atoms): 579 s on 60 vCPUs (AMD EPYC)."]}